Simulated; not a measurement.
{"formula": "Y8SiSe4S3", "space_group": "R-3m", "property": "relaxed structure and formation energy", "method": {"name": "r²SCAN", "program": "dft", "known_error": "On compounds other than oxides and halides in our tests, it missed measured formation enthalpies by 0.06 eV per atom and volumes by 1.6% on average. Its competing phases and elements may have used any of our builds. Put on one zero, their energies agreed within 0.13 meV per atom in nine of ten, but about one magnetic run in fifty ended in another state."}, "notes": ["A learned potential took the relaxation's first steps, and DFT finished it. No distortion of lower symmetry was looked for, except any that an order of spins or orbitals brings, so the crystal may be unstable against one.", "The hull is built from a list of measured and predicted phases of these elements, in the same method. Most of those were relaxed by a learned potential and then loosely by DFT, which in a few left the potential's cell as it was.", "In our tests the cohesive energies of 22 transition metals missed by 0.4 eV per atom on average, and a compound carries its elements' errors in proportion.", "The states at the Fermi level are averaged over about 0.1 eV.", "A label such as Y1 counts that element's sites, in the structure's order.", "The formation energy is relative to hcp Y (ferromagnetic in r²SCAN, unlike the real metal; the moments lower that metal by about 40 meV per Y atom), diamond Si, trigonal Se and orthorhombic S₈.", "Our list of phases has no other structure of this formula, so none was compared."], "structure": {"cell": {"a": 8.004, "c": 19.969}, "sites": [["Y", "6c", 0, 0, 0.2576], ["Y", "18h", 0.1656, 0.8344, 0.0766], ["Si", "3a", 0, 0, 0], ["Se", "3b", 0, 0, 0.5], ["Se", "9d", 0.5, 0, 0.5], ["S", "9e", 0.5, 0, 0]], "relaxed_in": "r²SCAN", "before_relaxation": {"source": "a calculated one from the Alexandria database", "space_group": "R-3m", "cell": {"a": 8.018, "c": 20.084}, "sites": [["Y", "6c", 0, 0, 0.2584], ["Y", "18h", 0.1659, 0.8341, 0.0761], ["Si", "3a", 0, 0, 0], ["Se", "3b", 0, 0, 0.5], ["Se", "9d", 0.5, 0, 0.5], ["S", "9e", 0.5, 0, 0]]}}, "values": {"formation_energy_eV_per_atom": -2.023, "energy_above_hull_meV_per_atom": 3, "cohesive_energy_eV_per_atom": 5.56, "band_gap_eV": 0.0, "states_at_fermi_level_per_eV_per_atom": 0.39, "unenhanced_sommerfeld_coefficient_mJ_per_K2_per_mol_of_atoms": 0.93, "density_g_per_cm3": 5.18, "volume_Å3_per_atom": 23.08, "magnetic_order": "none", "dimensions_of_bonding": 3, "is_polar": false, "nearest_neighbours_Å": {"Y–S": 2.76, "Y–Si": 2.76, "Y–Se": 2.92}, "neighbours": {"Y1": "3 S at 2.76 Å and 3 Se at 2.94 Å [YS₃Se₃ octahedron, angles 86 to 93°]", "Y2": "1 Si at 2.76 Å, 2 S at 2.78 Å and 3 Se (2 at 2.92 and 1 at 2.94 Å)", "Si": "6 Y at 2.76 Å [octahedron]", "Se1": "6 Y at 2.94 Å", "Se2": "6 Y (4 at 2.92 and 2 at 2.94 Å)", "S": "6 Y (2 at 2.76 and 4 at 2.78 Å)"}, "shortest_distances_of_other_pairs_Å": {"Y–Y": 3.82}, "lowest_mixture_of_other_formulas": [{"formula": "Y6SiSe3S2", "space_group": "C2/m", "share_of_atoms": 0.562, "formation_energy_eV_per_atom": -1.984, "structure_is_from": "Alexandria"}, {"formula": "Y4SeS3", "space_group": "P6_3/mmc", "share_of_atoms": 0.25, "formation_energy_eV_per_atom": -2.21, "structure_is_from": "Alexandria"}, {"formula": "Y6SiSe5", "space_group": "C2/m", "share_of_atoms": 0.188, "formation_energy_eV_per_atom": -1.91, "structure_is_from": "Alexandria"}], "energy_above_that_mixture_meV_per_atom": 3}, "notes_on_the_results": {"notes": ["Through its 3 Se and 3 S, Y1 shares edges with 12 Y, and corners with 6 Y (Y–S/Se–Y 180°). Through its 3 Se and 2 S, Y2 shares edges with 8 Y, and corners with 9 Y (Y–S/Se–Y 86 to 180°). That count leaves out Si.", "The relaxed crystal is itself among the listed phases, one from Alexandria.", "No lower state came from starting with parallel spins."]}, "run_times": {"relaxation_and_ground_state": ["The learned potential PET-MAD, first guess at the structure, which DFT may not use (16 atoms): 15 s on 4 vCPUs (Intel Xeon).", "r²SCAN single point, 2 runs (16 atoms): 12 s (108 k-points, light settings) and 13 s (3×3×3 k-mesh, spin-polarised) on 4 vCPUs (AMD EPYC).", "r²SCAN single point, 3 runs (16 atoms): from 8 s (108 k-points, spin-polarised, light settings) to 18 s (700 k-points) on 16 vCPUs (AMD EPYC), summing to 34 s.", "r²SCAN relaxation (16 atoms, 5×5×5 k-mesh, 4 steps): 11 s on 16 vCPUs (AMD EPYC).", "r²SCAN single point with band energies (16 atoms, 5×5×5 k-mesh, bands at 65 k-points): 15 s on 16 vCPUs (AMD EPYC).", "Together these used 19 vCPU-minutes."]}}